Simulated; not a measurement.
{"formula": "Ca3Pd7P2", "space_group": "Cmmm", "property": "band gap", "method": {"name": "HSE06, without phonons or spin–orbit coupling", "program": "dft", "known_error": "In our tests HSE06 closed several narrow gaps, of up to 0.3 eV, and an optical one of 0.75 eV. A zero can also be false where the real crystal has a lower symmetry."}, "structure": {"cell": {"a": 4.105, "b": 25.729, "c": 4.075}, "sites": [["Ca", "2a", 0, 0, 0], ["Ca", "4i", 0, 0.18, 0], ["Pd", "2c", 0.5, 0, 0.5], ["Pd", "4i", 0, 0.4173, 0], ["Pd", "4j", 0, 0.0826, 0.5], ["Pd", "4j", 0, 0.2825, 0.5], ["P", "4j", 0, 0.3717, 0.5]], "relaxed_in": "r²SCAN", "starting_structure": "a calculated one from the Alexandria database"}, "values": {"band_gap_eV": 0.0}, "ground_state": {"method": "r²SCAN", "program": "dft", "energy_above_hull_meV_per_atom": 50, "band_gap_eV": 0.0, "magnetic_order": "none"}, "run_times": {"this_property": ["HSE06 single point with band energies (12 atoms, 100 k-points, bands at 11 k-points): 41 s on 16 vCPUs (AMD EPYC)."]}}